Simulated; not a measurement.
{"fragment": "CH3CH2I", "formula": "C2H5I", "covered_by": "F*, 10 in the cell, or 9.9 a nm²", "face": "Rh(111)", "about": "Part of a network of reactions for the thermal atomic layer deposition of Rh on itself. The slab was cut from the crystal at rev-vdW-DF2's lattice (a = 3.811 Å), and is 6.6 Å thick, with its lowest 50% of atoms held. In rev-vdW-DF2's tests of this slab with Cl, CO and an adatom, a finer k-mesh than the energies' moved an energy of adsorption by up to 0.01 eV (0.6%), a wider cell (where the site was the same) by 0.04 eV (2.1%), and more held layers by 0.06 eV (3.0%), where the percentages are of those energies' mean size. The clean slab has no moment in rev-vdW-DF2, but r²SCAN+rVV10 has a magnetic state that is 3 meV an atom lower, which isn't used.", "method": "Plane-wave PAW DFT in our DFT code. rev-vdW-DF2 made the structures and vibrations, from starts that learned potentials proposed, and r²SCAN+rVV10, optB88-vdW and RPBE are single points on those structures. optB88-vdW is close kin to rev-vdW-DF2, so their agreement shows little. RPBE has no dispersion, so it binds large fragments too weakly, to the slab and to each other. A star marks what is adsorbed. Energies are electronic, with no zero-point energy unless they say so. PET-MAD ran with D3 dispersion. The slab is Rh64, with its lowest 32 atoms held, in a cell of 1.01 nm² by 25 Å, with a dipole correction. Its k-mesh is 2×2 shifted for structures and 3×3 shifted for energies, which are extrapolated from a Gaussian smearing of 0.2 eV. Each energy had a search for lower electronic states. rev-vdW-DF2's also tested for a magnet, and the other methods have spin only where it found one. In a bond or a structure the slab's atoms are marked (s) and the layer's (l), and z is from the slab's highest atom under the layer alone. Atoms count as bonded within 1.22 times the sum of their covalent radii plus 0.1 Å, and hollows of different stacking aren't told apart. Wavenumbers are with the slab held still, so by the reduced mass the stretch of a bond to one of its atoms is too low, by up to about half where that atom is much the lighter. The layer is held still too, so the stretch of a heavy atom's bond to one of its light atoms can be several times too low. The layer's copies are spectators, and whatever the equation names is added to them. Every structure has that same count, which stay whole on the slab but are arranged anew, and its energy is taken against the layer alone, as its own search arranged it, which needn't be the lowest way. What is added can squeeze the spectators into the rest of a small cell, which can cost more than on a wide face at this coverage. Only a metal atom that is added, bare or in a complex, may bond to spectators, and not if one of its ligands is their like. Any other bond to one counts as another species, and so as another step. Whether such a layer would form, or last at a process's temperature, isn't tested here.", "the_layer_alone_in_rev-vdW-DF2": {"copies_by_their_bonds": {"F to 2 Rh": 4, "F to 1 Rh": 3, "F to 3 Rh": 3}}, "known_errors": ["Against 9 binding energies of H, O and small molecules on Ru, Rh and Ir, derived from measurements, the mean absolute error was 0.33 eV (29% of the mean size) in rev-vdW-DF2, 0.49 (43%) in r²SCAN+rVV10, 0.33 (29%) in optB88-vdW and 0.29 (25%) in RPBE. In rev-vdW-DF2, all of them were too strong. RPBE's error is mostly that of NH₃ and two alkanes, which it binds too weakly or not at all. In rev-vdW-DF2, 7 differences between them of over 0.2 eV (0.61 on average) were 25% off, and 100% had the right sign. So rev-vdW-DF2 missed our pass mark (0.2 eV and 25%, with differences under 50% off and 85% right in sign). Trends between faces are barely tested. No measured case had a halogen, a precursor or a large ligand, or was on Mo or a compound.", "That check is of clean faces. Among spectators only two values were checked, water's binding among O on Ru and CO's barrier to burning among O on Rh (with 0.44 of a layer, against the measured 0.5), and the mean absolute error was 0.18 eV (20% of the mean size) in rev-vdW-DF2, 0.33 (37%) in r²SCAN+rVV10, 0.18 (21%) in optB88-vdW and 0.27 (30%) in RPBE. These are too few for a pass.", "A lower arrangement may exist. A fragment that is no step's reactant has seldom had such a start.", "Of 161 random states and tops on covered faces, a search twice as long from another seed found one lower by over 0.1 eV for 29 (18%), by 1.12 eV at most, and only a higher one for 25. It found one for 1 of the 2 that had none.", "In 14 random cases with no spin in the narrower cells, VASP's r²SCAN+rVV10 gave the saddles' heights over their two ends within 0.008 eV of this program's on average (1.0% of their mean size), and 0.04 eV at worst."], "search": "The learned potential PET-MAD relaxed 72 starts, and then 32 changes to the lowest. Another learned potential relaxed the lowest again. DFT relaxed 5 of the proposed structures.", "reaction": "CH3CH2I(g) → CH3CH2I*", "its_energy_eV": {"covered": {"rev-vdW-DF2": -1.69, "r²SCAN+rVV10": -1.89, "optB88-vdW": -1.73, "RPBE": -0.53, "range": "1.36 eV, 93% of their mean size (0.20 eV without RPBE)", "signs": "agree"}, "clean": {"rev-vdW-DF2": -1.34, "r²SCAN+rVV10": -1.57, "optB88-vdW": -1.32, "RPBE": -0.32}}, "rise_from_the_clean_face_eV": {"rev-vdW-DF2": -0.36, "r²SCAN+rVV10": -0.32, "optB88-vdW": -0.41, "RPBE": -0.21, "range": "0.20 eV, 62% of their mean size (0.09 eV without RPBE)", "signs": "agree"}, "in_rev-vdW-DF2": {"bonded": "I to 3 Rh", "bonded_on_the_clean_face": "I to 3 Rh", "bonds_to_the_slab_Å": {"I8–Rh(s)": [2.69, 2.69, 3.18]}, "own_bonds_Å": {"C1–H2": 1.1, "C1–H3": 1.1, "C1–H4": 1.1, "C1–C5": 1.5, "C5–H6": 1.1, "C5–H7": 1.1, "C5–I8": 2.24}, "bader_charge_e": 0.61, "bader_charges_e": {"C1": 0.03, "H2": 0.03, "H3": 0.05, "H4": 0.03, "C5": -0.14, "H6": 0.14, "H7": 0.14, "I8": 0.35}, "work_function_eV": {"the_layer_alone": 7.8, "with_it": 6.04}, "wavenumbers_cm-1": "50 61 65 97 111 135 235 249 410 760 918 958 1043 1172 1213 1358 1422 1423 1446 2931 2986 3001 3033 3077", "to_the_nearest_spectators_Å": ["H6–F(l) 2.14", "H7–F(l) 2.16", "C5–F(l) 2.88"], "structure_Å": "C1 0.00 0.00 4.98; H2 0.94 -0.51 5.23; H3 -0.80 -0.48 5.57; H4 0.06 1.05 5.30; C5 -0.39 -0.15 3.54; H6 -0.38 -1.18 3.15; H7 -1.28 0.41 3.22; I8 1.21 0.81 2.30; Rh(s) 1.64 -0.49 -0.01; Rh(s) 0.31 1.84 -0.01; Rh(s) 3.02 1.85 -0.10; F(l) 0.09 -2.86 1.90; F(l) -2.39 1.70 1.90; F(l) -2.24 -1.09 1.54"}, "run_times": ["a search for a fragment's layers with the learned potential PET-MAD (88 atoms): 1,709 s on 16 vCPUs (AMD EPYC).", "anneals by molecular dynamics, and relaxations with a learned potential, and not DFT (74 atoms): 104 s on one shared H100.", "relaxations with a learned potential, and not DFT, 2 runs (74 to 82 atoms): 1 s each on one shared H100.", "rev-vdW-DF2 relaxation of a slab in our DFT code, 9 runs (74 to 82 atoms): 43 to 440 s each on 16 vCPUs (AMD EPYC, Intel Xeon).", "rev-vdW-DF2 single point on a slab in our DFT code, with a search for lower electronic states, 5 runs (74 to 82 atoms): 21 to 1,298 s each on 16 vCPUs (AMD EPYC, Intel Xeon).", "a search for a fragment's poses with the learned potential PET-MAD (72 atoms): 374 s on 16 vCPUs (AMD EPYC).", "a search for a fragment's poses among spectators with the learned potential PET-MAD (82 atoms): 701 s on 16 vCPUs (Intel Xeon).", "r²SCAN+rVV10 single point on a slab in our DFT code, with a search for lower electronic states, 2 runs (74 to 82 atoms): 200 to 402 s each on 16 vCPUs (AMD EPYC, Intel Xeon).", "optB88-vdW single point on a slab in our DFT code, with a search for lower electronic states, 2 runs (74 to 82 atoms): 56 to 104 s each on 16 vCPUs (AMD EPYC, Intel Xeon).", "RPBE single point on a slab in our DFT code, with a search for lower electronic states, 2 runs (74 to 82 atoms): 69 to 83 s each on 16 vCPUs (Intel Xeon).", "rev-vdW-DF2 force constants of an adsorbate by finite differences in our DFT code, 2 runs (82 atoms): 406 to 1,206 s each on 16 vCPUs (AMD EPYC, Intel Xeon)."]}